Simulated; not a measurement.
{"formula": "Pa(HPO3)2", "space_group": "P-3m1", "property": "orbital make-up of the electronic states", "method": {"name": "r²SCAN+rVV10, with Löwdin's projections of the states", "program": "our DFT code", "known_error": "In our tests on 61 crystals, our DFT code and VASP agreed within 0.05 eV on a centre and 1 point on a share nine times in ten, but another choice of orbitals often changes a share by 10 to 60% of itself, and typically moves a centre by 0.1 eV, or by 0.3 for an early metal's d and 0.7 for a metal's p."}, "notes": ["Our DFT code projects the states on free atoms' orbitals, made orthogonal by Löwdin's method, and our own script averages over energy, so counts and shares are approximate.", "A shell's centre is the mean energy of the middle 80% of its filled states, over all its element's atoms, and its marks are the means around their 10% and 90% points. Its count includes its share of the bonds, so a formally empty shell has one too.", "Energies are from the valence-band top, and states are counted down to −12 eV. A shell may have gaps between its marks, so its centre is a mean and needn't be a level. Weight in a distant band can pull a mark far out, and the centre too.", "In reality the 5f states of Pa are much changed by spin–orbit coupling and by correlation, which are left out, so their figures are only a rough guide.", "The shares of the highest filled and the lowest empty state are means over any states that are degenerate with them. Those within 0.3 eV can differ, since a flatter band nearby can outweigh that state.", "The rest of the states lies in shells that aren't named, such as most elements' outer s, or in no orbital, as between the atoms. Most metals' empty p shells aren't projected on, so their neighbours' counts and shares take in part of that weight.", "The d shell of Pa is wide enough to take in part of the neighbours' states, so its weight in the filled states can be too high.", "The remaining notes are on the crystal's structure and ground state.", "Few compounds of Pa have been made, so a missing competing phase is likelier than usual.", "A partly filled 5f shell has several states in r²SCAN, and a calculation can end in one that is up to 0.1 eV per atom above the lowest, with another gap and another ranking of the magnetic orders.", "r²SCAN puts the filled 5f levels of protactinium too high and the empty ones too low, so the real gap may be much wider than r²SCAN's, as it was by 1.5 to 2 eV in our tests of three dioxides.", "With spin–orbit coupling a gap in r²SCAN+rVV10 is usually too narrow, so it needn't be nearer the real one than the gap without.", "r²SCAN+rVV10 can choose the wrong magnetic order, or give one to a crystal that really has none."], "caution": "Some of these results are doubtful; see the notes after them.", "values": {"filled_shells": {"Pa 6d": {"electrons_per_atom": 1.4, "centre_eV": -7.05, "lower_mark_eV": -10.2, "upper_mark_eV": -4.9}, "Pa 5f": {"electrons_per_atom": 1.7, "centre_eV": -2.3, "lower_mark_eV": -7.6, "upper_mark_eV": 0.0}, "H 1s": {"electrons_per_atom": 1.0, "centre_eV": -7.2, "lower_mark_eV": -11.5, "upper_mark_eV": -4.6}, "P 3p": {"electrons_per_atom": 1.4, "centre_eV": -8.61, "lower_mark_eV": -10.3, "upper_mark_eV": -6.7}, "O 2p": {"electrons_per_atom": 4.8, "centre_eV": -6.03, "lower_mark_eV": -9.2, "upper_mark_eV": -4.3}}, "shares_within_0.3_eV_of_the_valence_band_top_percent": {"Pa 5f": 100}, "shares_within_0.3_eV_of_the_conduction_band_bottom_percent": {"Pa 5f": 88, "O 2p": 2, "P 3p": 2, "Pa 6d": 1, "H 1s": 1, "the rest": 6}, "shares_of_the_highest_filled_state_percent": {"Pa 5f": 100}, "shares_of_the_lowest_empty_state_percent": {"Pa 5f": 88, "H 1s": 2, "O 2p": 1, "the rest": 8}, "other_spins_edge_below_the_valence_band_top_eV": 3.7, "other_spins_edge_above_the_conduction_band_bottom_eV": 0.32, "top_and_bottom_have_opposite_spins": false}, "structure": {"cell": {"a": 5.782, "c": 5.202}, "sites": [["Pa", "1a", 0, 0, 0], ["H", "2d", "1/3", "2/3", 0.4037], ["P", "2d", "1/3", "2/3", 0.6725], ["O", "6i", 0.1878, 0.8122, 0.7591]], "relaxed_in": "r²SCAN+rVV10", "starting_structure": "a calculated one, made by putting other elements into a structure from the Materials Project or the Crystallography Open Database and relaxing it with the learned potential PET-OMat"}, "ground_state": {"method": "r²SCAN+rVV10", "program": "our DFT code", "energy_above_hull_meV_per_atom": 0, "magnetic_order": "ferromagnetic", "kind_of_order_is_decided_in_this_method": false}, "notes_on_the_results": {"notes": ["What a shell has below the lowest energy that is counted, as in the 2s bands of N, O and F, is left out, so its count can be short. That limit may run through a band here, so the marks and centres of H 1s and P 3p may depend on it.", "The remaining notes are on the crystal's structure and ground state.", "The ground state's moments on protactinium are the spins alone, without the orbital moments that spin–orbit coupling brings. The real moments on protactinium, and their order, may be quite different, or they may vanish.", "The magnetic order is undecided, since the lowest states are too close to rank with confidence.", "The gap depends on the order: in r²SCAN+rVV10 and on the same k-points, another state, with opposed spins and no net moment, has a gap that is 0.09 eV wider."]}, "run_times": {"this_property": ["Our DFT code, r²SCAN+rVV10 single point with density of states (11 atoms, 5×5×5 k-mesh, 11×11×11 k-mesh for the density of states, spin-polarised): 28 s on 16 vCPUs (Intel Xeon)."]}}